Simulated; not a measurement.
{"material": "amorphous La₅₉Al₃₁Hf₁₀ oxide", "nominal_atomic_percent": {"Al": 12.16, "Hf": 3.92, "La": 23.14, "O": 60.78}, "how_its_cells_were_made": "The learned potential PET-MAD-S 1.6 cooled 6 melts of about 101 atoms (starting temperature 3700 to 4100 K) at 82 to 91 K/ps, with its pressure corrected to DFT's, to 45% of their starting temperature, and then to 300 K in a few ps. VASP, in r²SCAN+rVV10 without spin, then relaxed each glass's atoms and volume at 0 K. Springs kept the hot anions from pairing. So fast a quench leaves more disorder than a real glass has, and the composition may really crystallise or unmix.", "cell": "Number 1 of 6. One cell's values scatter about the glass's.", "atoms_in_the_cell": {"Al": 12, "Hf": 4, "La": 24, "O": 62}, "structure": {"method": "A learned potential's quench, last relaxed in r²SCAN+rVV10 by our DFT code.", "cubic_cell_side_angstrom": 11.541, "positions_angstrom": {"Al": [[6.28, 2.47, 0.76], [6.58, 4.69, 6.77], [8.06, 0.0, 4.6], [9.74, 7.15, 6.12], [2.44, 2.95, 9.65], [8.6, 2.1, 2.44], [9.5, 4.36, 6.95], [9.11, 9.04, 3.27], [2.78, 4.79, 5.05], [7.08, 7.6, 7.94], [3.8, 4.04, 7.51], [10.95, 5.38, 1.11]], "Hf": [[5.19, 9.25, 10.6], [7.89, 8.04, 0.06], [0.21, 0.23, 2.88], [0.27, 11.24, 9.39]], "La": [[5.42, 5.78, 10.33], [2.51, 8.74, 8.35], [2.06, 1.3, 6.76], [6.1, 10.59, 2.21], [10.96, 3.51, 4.11], [3.07, 10.36, 4.38], [3.11, 0.33, 0.87], [8.23, 5.77, 3.5], [11.15, 9.98, 5.98], [8.64, 4.01, 10.17], [8.9, 1.28, 7.38], [3.19, 3.72, 1.93], [5.34, 2.08, 4.49], [10.36, 7.46, 9.29], [8.67, 11.48, 10.66], [5.32, 1.55, 9.59], [0.07, 9.13, 0.7], [0.81, 5.18, 7.51], [1.9, 5.97, 10.93], [5.63, 10.6, 7.12], [0.82, 7.04, 3.74], [0.06, 2.45, 11.53], [3.94, 7.54, 1.82], [4.88, 7.29, 5.43]], "O": [[2.27, 3.57, 6.64], [1.23, 10.7, 7.58], [8.0, 2.01, 0.79], [10.11, 10.96, 8.42], [9.64, 8.01, 4.59], [1.37, 1.68, 1.98], [1.02, 9.53, 10.11], [3.0, 2.46, 11.26], [6.32, 5.98, 7.96], [6.66, 5.52, 5.2], [1.22, 9.02, 4.71], [10.57, 3.07, 6.42], [6.71, 8.37, 9.48], [9.61, 0.12, 5.37], [1.02, 4.01, 9.8], [9.49, 9.09, 10.87], [7.78, 9.99, 3.85], [10.11, 5.14, 8.39], [1.57, 10.54, 2.06], [11.3, 7.57, 6.78], [3.88, 7.77, 10.11], [6.27, 3.47, 10.78], [3.51, 5.64, 6.5], [1.66, 7.58, 1.57], [8.76, 7.55, 7.51], [4.8, 8.89, 3.58], [5.94, 7.52, 0.44], [4.32, 0.37, 2.94], [8.2, 6.35, 10.61], [9.58, 5.48, 5.59], [7.95, 3.7, 7.34], [3.9, 5.5, 0.6], [3.39, 3.35, 4.23], [1.17, 6.91, 8.96], [8.49, 7.94, 2.01], [10.46, 10.05, 2.73], [1.27, 1.42, 9.37], [1.0, 5.05, 4.94], [3.52, 4.62, 9.19], [10.52, 5.68, 2.8], [9.59, 1.98, 9.69], [10.29, 1.62, 2.53], [4.02, 0.48, 5.88], [11.12, 6.71, 11.51], [5.3, 3.5, 6.77], [7.17, 0.41, 8.81], [5.55, 3.14, 2.19], [5.49, 0.95, 0.28], [3.2, 6.11, 3.79], [6.43, 8.55, 6.65], [4.44, 10.58, 9.31], [9.98, 4.1, 0.44], [3.77, 9.13, 6.43], [4.25, 9.77, 0.76], [11.1, 0.02, 11.32], [3.53, 2.27, 8.39], [7.48, 1.01, 3.27], [6.98, 9.97, 0.08], [0.92, 0.37, 4.71], [6.97, 0.56, 5.86], [8.67, 3.56, 3.43], [0.99, 4.55, 1.23]]}}, "density": {"method": "The volume that VASP's r²SCAN+rVV10 gave after the learned potential's quench.", "known_error": "It was 4% from the measured density (root mean square) in 45 oxide glasses and dense films.", "g_per_cm3": 5.79}, "thermal_conductivity": {"method": "Calculated by the harmonic theory of Allen and Feldman, in r²SCAN+rVV10 without spin, by our plane-wave PAW DFT code. That relaxed the cell's atoms again at its volume, to 0.003 eV/Å, and found its force constants by perturbation theory, at 500 eV and Γ. They were interpolated to 4×4×4 wavevectors, with the long-ranged forces of the Born charges. A mode's diffusivity sums its couplings to the others by the heat flux, and we gave that sum's delta function a Gaussian's standard deviation of 0.96 meV, which is four spacings of the lower half of the modes. The modes have Bose–Einstein statistics, and the structure is frozen at every temperature. Anharmonicity, the long free paths of sound waves, any electrons' heat and a film's interfaces are left out.", "known_error": "It usually reads low, and it failed its check on films. For about 55 bulk oxide glasses at room temperature, it gave a median 0.8 of the measured value, and 0.65 to 1.1 for eight in ten. About a quarter of those were measured as diffusivities, which we multiplied by our own heat capacities. For 19 oxide and nitride films the median was 0.8 too, but that range was 0.5 to 1.6, and it predicted the changes between one laboratory's films no better than assuming none. In–Zn and In–Ga–Zn oxides read 0.45 to 0.75, and no oxide of Hf or Zr could be checked. Other temperatures are nearly unchecked, and the cold values can be much lower still, as Si₃N₄'s was at 100 K.", "at_300_k_w_per_m_k": 0.705, "along_x_y_and_z_at_300_k_w_per_m_k": [0.707, 0.701, 0.709], "by_temperature_w_per_m_k": {"100 K": 0.377, "150 K": 0.509, "200 K": 0.6, "250 K": 0.663, "300 K": 0.705, "400 K": 0.757, "500 K": 0.786, "600 K": 0.802}}, "dielectric_response": {"method": "Perturbation theory in r²SCAN+rVV10 by our DFT code, on a shifted 2×2×2 mesh, with the ions' part from the harmonic modes at Γ. One soft mode can dominate that part in a cell.", "known_error": "These weren't themselves checked against measurements. In 356 oxide cells both constants were a median 2% above those of a method in VASP, whose static constant erred by about 25% against measured oxides. That one was 1.6 to 1.8 times too high for five of nine films with much La or Zr, and only 0.4 to 0.6 of the four highest measured constants, those of Nb₂O₅, SrTa₂O₆, LaLuO₃ and a bismuth borate.", "electronic_dielectric_constant": 3.81, "static_dielectric_constant": 19.7, "mean_born_charges_e": {"Al": 2.7, "Hf": 4.36, "La": 4.03, "O": -2.36}}, "run_times": ["r²SCAN+rVV10 relaxation, perturbation theory with a field and Allen–Feldman sums in our DFT code (102 atoms): 514 s on 16 vCPUs (AMD EPYC)."]}